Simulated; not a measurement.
{"formula": "La2O2(SO4)", "space_group": "C2/c", "property": "elastic stiffness", "method": {"name": "r²SCAN, from the stresses under strains of about 1% with the atoms relaxed, at 0 K", "program": "dft", "known_error": "In our tests of r²SCAN on semiconductors and insulators without moments, the bulk modulus was typically 6% from the measured one (167 crystals), and the shear modulus 4%, mostly too high (57)."}, "notes": ["The constants are the independent ones, in Voigt's notation, with x along a and y in the plane of a and b.", "The first three moduli are a polycrystal's, as Hill's means of Reuss's and Voigt's bounds, and they give the sound speeds and the Debye temperature. The hydrostatic bulk modulus is a single crystal's, in the limit of zero pressure. The minimum conductivity is Cahill's estimate of what vibrations alone would carry in the same solid fully disordered, at high temperature, and isn't the crystal's.", "An elastically stable crystal can still have unstable vibrations.", "The remaining notes are on the crystal's structure and ground state.", "The gap in r²SCAN is typically 20 to 30% too narrow, by our tests."], "structure": {"cell": {"a": 14.41, "b": 4.289, "c": 8.387, "beta": 107.04}, "sites": [["La", "8f", 0.1673, 0.0058, 0.0836], ["S", "4e", 0, 0.442, 0.25], ["O", "8f", 0.001, 0.2387, 0.3942], ["O", "8f", 0.0888, 0.3658, 0.793], ["O", "8f", 0.2474, 0.4869, 0.6236]], "relaxed_in": "r²SCAN", "starting_structure": "a calculated one from the Materials Project"}, "values": {"bulk_modulus_GPa": 111, "shear_modulus_GPa": 41.4, "young_modulus_GPa": 110, "poisson_ratio": 0.33, "elastically_stable": true, "elastic_constants_GPa": {"C11": 160, "C12": 93.0, "C13": 84.1, "C22": 166, "C23": 76.1, "C33": 169, "C44": 61.9, "C55": 41.8, "C66": 31.5, "C15": -6.8, "C25": 7.7, "C35": 4.4, "C46": -7.0}, "density_g_per_cm3": 5.44, "hydrostatic_bulk_modulus_GPa": 111, "bulk_modulus_bounds_GPa": [111, 111], "shear_modulus_bounds_GPa": [39.6, 43.1], "universal_anisotropy_index": 0.45, "bulk_over_shear_modulus": 2.69, "young_moduli_along_x_y_z_GPa": [92.1, 103, 118], "linear_compressibilities_along_x_y_z_per_TPa": [2.8, 3.03, 3.17], "longitudinal_sound_speed_km_per_s": 5.53, "transverse_sound_speed_km_per_s": 2.76, "mean_sound_speed_km_per_s": 3.09, "debye_temperature_K": 384, "minimum_lattice_thermal_conductivity_W_per_m_K": 1.1}, "measured": ["Measured: Debye temperature 360 K (powder, calorimetric, common value for Y, La and Eu compounds, +/-50 K, heat-pulse calorimetry).", "Measured: Debye temperature 360 K (powder, calorimetric, common value for Y, La, Eu compounds, ±50 K).", "Measured: density 5.56 g/cm³ (directly measured density, not X-ray).", "Measured: density 5.58 g/cm³ (X-ray density)."], "ground_state": {"method": "r²SCAN", "program": "dft", "energy_above_hull_meV_per_atom": 0, "magnetic_order": "none"}, "run_times": {"this_property": ["r²SCAN relaxation in a fixed cell for the elastic constants, 9 runs (18 atoms, 80 k-points): from 15 s (5 steps) to 77 s (8 steps) on 16 vCPUs, summing to 5.5 min."]}}